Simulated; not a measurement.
{"formula": "CaNi2(O2)(PO4)2", "space_group": "Fddd", "property": "magnetic ground state among collinear orders", "method": {"name": "r²SCAN+U (U = 2.4 eV on Ni)", "program": "dft", "known_error": "On oxides and halides with a U in our tests, it told rightly whether a magnet has a net moment or is an antiferromagnet in 158 of 184, missed measured ordered moments by 0.3 μB on average, and gave an order to 10 of 11 that really have none. Its competing phases and elements may have used any of our builds. Put on one zero, their energies agreed within 0.13 meV per atom in nine of ten, but about one magnetic run in fifty ended in another state."}, "notes": ["The moments are spins alone, and a site's is that within a sphere whose radius is about 0.4 of its atom's shortest bond.", "A label such as O1 counts that element's sites, in the structure's order.", "The polarisation is averaged over about 0.1 eV."], "caution": "Some of these results are doubtful; see the notes after them.", "structure": {"origin_choice": 2, "cell": {"a": 6.985, "b": 12.548, "c": 14.923}, "sites": [["Ca", "8a", 0.125, 0.125, 0.125], ["Ni", "16d", 0.5, 0.5, 0.5], ["P", "16g", 0.125, 0.125, 0.3314], ["O", "16g", 0.125, 0.125, 0.5828], ["O", "32h", 0.0491, 0.3622, 0.5191], ["O", "32h", 0.1, 0.0256, 0.8596]], "relaxed_in": "r²SCAN+U (U = 2.4 eV on Ni)", "starting_structure": "a calculated one from the Alexandria database"}, "values": {"magnetic_order": "ferrimagnetic", "kind_of_order_is_decided_in_this_method": true, "net_moment_μB_per_formula_unit": 2.0, "magnetisation_T": 0.14, "site_moments_μB": {"Ni": 1.57, "O1": -0.38}, "spin_polarisation_at_fermi_level_percent": 100, "whole_band_gap_of_the_insulating_spin_eV": 3.07, "list_of_orders": [{"order": "parallel spins on Ni with O1 opposed", "energy_meV_per_magnetic_atom": 0}, {"order": "spins opposed in 1/4 of the Ni–Ni pairs at 3.59 Å and 1/4 at 4.12 Å", "energy_meV_per_magnetic_atom": 40}, {"order": "parallel spins on Ni with O1 opposed, with other directions of the spins on O (a net 3.0 μB per formula unit)", "energy_meV_per_magnetic_atom": 51}, {"order": "spins opposed in none of the Ni–Ni pairs at 3.59 Å and half at 4.12 Å", "energy_meV_per_magnetic_atom": 57}, {"order": "spins opposed in all of the Ni–Ni pairs at 3.59 Å and all at 4.12 Å", "energy_meV_per_magnetic_atom": 89}]}, "ground_state": {"method": "r²SCAN+U", "program": "dft", "energy_above_hull_meV_per_atom": 42}, "notes_on_the_results": {"notes": ["By their coarse meshes of k-points, the list's energies can be several meV off.", "The crystal holds O₂ or O₃ units that are hardly reduced. They gain from oxygen's fitted energy without having reacted, so it looks more stable than it is.", "This is the lowest state found from 54 collinear starts. The list's distances and energies, per Ni, are from rougher runs with fewer k-points, on one structure close to the final one. With the two compared states relaxed and with the full k-points, the best other state whose large spins aren't parallel lies 22 meV per Ni higher. Spins are opposed in all of the contacts between its O₂ radicals and their nearest Ni atoms, at 2.18 Å. In the list, each spin on O was started as it lies to its nearest metal spin in this state, unless it has other directions. Spins are parallel on the metal atoms, but some on O are opposed to them, so it's in effect a ferrimagnet. The list leaves out further states.", "The electrons with a U may settle in several states, and this is the lowest that a search found in this cell.", "The ground state's Fermi level lies about 1.1 eV below a gap of about 1.4 eV, with 4 holes between them for every 30 atoms. It is a half-metal, with its gap in the minority spin. The crystal's O₂ or O₃ groups have unpaired electrons, which r²SCAN+U spreads into a band. The superoxides of K, Rb and Cs are really insulators (Kováčik et al., 2012, arXiv:1206.1423), and this crystal may well be one too."]}}